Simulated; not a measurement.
{"formula": "YNiSb", "space_group": "P6_3mc", "property": "relaxed structure and formation energy", "method": {"name": "r²SCAN", "program": "dft", "known_error": "On compounds other than oxides and halides in our tests, it missed measured formation enthalpies by 0.06 eV per atom and volumes by 1.6% on average. Its competing phases and elements may have used any of our builds. Put on one zero, their energies agreed within 0.13 meV per atom in nine of ten, but about one magnetic run in fifty ended in another state."}, "notes": ["A learned potential took the relaxation's first steps, and DFT finished it. No distortion of lower symmetry was looked for, except any that an order of spins or orbitals brings, so the crystal may be unstable against one.", "The values with spin–orbit coupling rest on a further run, with no atom moved. All the others leave it out.", "The hull is built from a list of measured and predicted phases of these elements, in the same method. Most of those were relaxed by a learned potential and then loosely by DFT, which in a few left the potential's cell as it was.", "In our tests the cohesive energies of 22 transition metals missed by 0.4 eV per atom on average, and a compound carries its elements' errors in proportion.", "The states at the Fermi level are averaged over about 0.1 eV.", "The formation energy is relative to hcp Y (ferromagnetic in r²SCAN, unlike the real metal; the moments lower that metal by about 40 meV per Y atom), ferromagnetic fcc Ni and rhombohedral Sb."], "values": {"formation_energy_eV_per_atom": -0.919, "energy_above_hull_meV_per_atom": 72, "cohesive_energy_eV_per_atom": 4.69, "band_gap_eV": 0.0, "states_at_fermi_level_per_eV_per_atom": 0.09, "unenhanced_sommerfeld_coefficient_mJ_per_K2_per_mol_of_atoms": 0.22, "density_g_per_cm3": 7.29, "volume_Å3_per_atom": 20.45, "magnetic_order": "none", "formation_energy_with_spin_orbit_eV_per_atom": -0.917, "band_gap_with_spin_orbit_eV": 0.0, "states_at_fermi_level_with_spin_orbit_per_eV_per_atom": 0.09, "dimensions_of_bonding": 3, "is_polar": true, "nearest_neighbours_Å": {"Ni–Sb": 2.64, "Y–Ni": 2.8}, "neighbours": {"Y": "6 Ni (3 at 2.80 and 3 at 3.55 Å), 6 Sb (3 at 3.08 and 3 at 3.18 Å) and 2 Y at 3.68 Å", "Ni": "4 Sb (3 at 2.64 and 1 at 2.94 Å) and 6 Y (3 at 2.80 and 3 at 3.55 Å)", "Sb": "4 Ni (3 at 2.64 and 1 at 2.94 Å) and 6 Y (3 at 3.08 and 3 at 3.18 Å)"}, "lowest_mixture_of_other_formulas": [{"formula": "YSb", "space_group": "Fm-3m", "share_of_atoms": 0.667, "formation_energy_eV_per_atom": -1.399, "structure_is_from": "the Materials Project"}, {"formula": "Ni", "share_of_atoms": 0.333}], "energy_above_that_mixture_meV_per_atom": 14}, "measured": ["Measured on YNiSb (F-43m): volume 20.96 Å³/atom (diffraction)."], "structure": {"cell": {"a": 4.39, "c": 7.351}, "sites": [["Y", "2a", 0, 0, 0], ["Ni", "2b", "1/3", "2/3", 0.1624], ["Sb", "2b", "1/3", "2/3", 0.762]], "relaxed_in": "r²SCAN", "before_relaxation": {"source": "a calculated one from the Open Quantum Materials Database", "space_group": "P6_3mc", "cell": {"a": 4.408, "c": 7.294}, "sites": [["Y", "2a", 0, 0, 0], ["Ni", "2b", "1/3", "2/3", 0.1674], ["Sb", "2b", "1/3", "2/3", 0.7631]]}}, "notes_on_the_results": {"notes": ["The crystal lies 72 meV per atom above another structure of this formula, a measured one (COD 1523479) in space group F-43m. That structure has a formation energy of −0.990 eV per atom and 21.2 Å³ per atom, and is listed with 3 atoms in its primitive cell. On its own mesh of k-points, that structure's gap is 0.4 eV in r²SCAN (a full calculation, which looks between those k-points, may find it up to 1 eV narrower, or closed).", "No lower state came from starting with parallel spins.", "It has no gap, as the valence and conduction bands overlap, by at least 0.55 eV.", "With spin–orbit coupling it has no gap, as the valence and conduction bands overlap by at least 0.67 eV. Without it there is none, as they overlap by at least 0.55 eV. The two overlaps come from different k-points, so a change in them needn't all be the coupling's."]}, "run_times": {"relaxation_and_ground_state": ["The learned potential PET-OMat, first guess at the structure, which DFT may not use (6 atoms): 9 s on 4 vCPUs (AMD EPYC).", "r²SCAN single point, 5 runs (6 atoms): from 10 s (320 k-points, light settings) to 17 s (320 k-points, spin-polarised, light settings) on 4 vCPUs (Intel Xeon), summing to 76 s.", "r²SCAN relaxation (6 atoms, 405 k-points, 6 steps): 27 s on 4 vCPUs (Intel Xeon).", "r²SCAN single point with band energies, 2 runs (6 atoms, 486 k-points): 21 s (bands at 27 k-points) and 34 s (bands at 155 k-points) on 4 vCPUs (Intel Xeon).", "r²SCAN single point with band energies (6 atoms, 486 k-points, bands at 469 k-points): 11 s on 16 vCPUs (AMD EPYC).", "r²SCAN single point with density of states (6 atoms, 196 k-points, 1,568-point k-mesh for the density of states): 23 s on 4 vCPUs (Intel Xeon).", "r²SCAN+SOC single point with density of states (6 atoms, 196 k-points, 1,568-point k-mesh for the density of states): 14 s on 16 vCPUs (AMD EPYC).", "r²SCAN+SOC single point with band energies (6 atoms, 196 k-points, bands at 11 k-points): 29 s on 4 vCPUs (Intel Xeon).", "Together these used 21 vCPU-minutes."]}}